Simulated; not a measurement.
{"material": "amorphous SiO₂/largely crystalline HfO₂ with an oxide layer of 50% Cs and 50% Sc", "family": "dipole layers between amorphous silica and largely crystalline hafnia", "design": {"dopant": "Cs", "codopant": "Sc", "share": 50}, "added_cations_1e14_per_cm2": {"Cs": 3.63, "Sc": 3.63}, "method": "Learned potentials made this structure. NEP89 quenched the two films, and PET-MAD relaxed them, and then, with every mass set to 25 u, melted the middle of the stack at 5000 K, held it at 3200 K for 4.5 ps, cooled it to 1400 K in 9 ps and then to 100 K, and relaxed it. r²SCAN at 500 eV (PAW, Γ point, dipole correction) then relaxed it for up to 12 steps, towards 0.12 eV/Å. Atoms tagged 0 stayed where the potentials put them, and those tagged 2 moved as one body. The undoped stacks' and crystalline oxides' values were calculated beforehand in the DFT code, with the same PAW files. A threshold shift is the vacuum step of a blank, which is the same stack with a layer of HfO₂, less this stack's.", "check_against_measurements": "This method missed its check: for six elements, differences between mean shifts were 0.32 V off, where 0.25 was allowed and predicting no change gives 0.44. That supports a large change's direction, and not its size. The other quantities are unchecked. No measured shift was compared for Cs. Measured with Sc alone, in other stacks: −0.05 V for a whole film of its oxide, with fixed charge taken out (Adachi et al., ECS Transactions 11(4), 157, 2007).", "limits": "There is no silicon channel, gate metal or fixed charge, and the layer was put at the interface by hand. The potentials have no explicit long-range electrostatics. PET-MAD's energies favour large dipoles more than r²SCAN's do, so it probably exaggerates differences between layers. The slab's free faces can set its gap. The melt's height is fixed by an assumed volume for each oxide, which the added thickness mostly repeats.", "note": "This is one small glass. Its step scatters from glass to glass by 0.6 to 1.2 V, depending on the layer, so only the mean of many is a prediction. A state's shares are as the DFT code divides it among the atoms, and another division would give other shares.", "zero_of_the_shifts": "The blank only adds HfO₂ to HfO₂, which should shift nothing, yet its vacuum step lies 0.26 ± 0.05 V from that of the stack with no layer, for an unknown cause. So the zero of these shifts is unsure by about that much, and those from the blank were mostly more negative than the measured ones.", "threshold_shift_of_all_cells_V": {"mean": -1.004, "standard_error": 0.094, "cells": 127, "mean_from_the_stack_with_no_layer": -0.738}, "r2SCAN": {"vacuum_step_hafnia_less_silica_eV": -0.468, "slab_gap_eV": 4.011, "highest_filled_state_shares": {"O": 0.92, "Si": 0.04, "Hf": 0.01, "Sc": 0.01, "Cs": 0.02}, "lowest_empty_state_shares": {"O": 0.48, "Si": 0.04, "Hf": 0.13, "Sc": 0.2, "Cs": 0.15}, "threshold_shift_V": -0.416, "largest_force_left_eV_per_angstrom": 0.103, "dopants": {"Cs": {"effective_coordination_number": 6.45, "oxygen_bond_angstrom": 3.162, "share_of_its_oxygens_on_Si": 0.71, "share_of_its_oxygens_on_Hf": 0.38}, "Sc": {"effective_coordination_number": 4.65, "oxygen_bond_angstrom": 2.053, "share_of_its_oxygens_on_Si": 0.5, "share_of_its_oxygens_on_Hf": 0.5}}, "Si_O_Si_bridges": 43, "oxygens_on_one_Si": 10, "O_O_bonds": 0}, "structure_from_the_learned_potentials": {"cell_angstrom": [10.5, 10.5, 29.0], "elements": "O Si O O O O Si O O O Si O O Si O O Si Si Si O O Si O O O Si Si O Si O O O Si O O Si Si O O Si O Si O Si O O O O Si Si O O Si O O Si O O Si O O O O O O O Si O O O Si O O O Hf O O O O O Hf O O Hf O O Hf O O O Hf O O O Hf O O O Hf O Hf O O O O O O O O O O O Hf O O Hf Hf Hf O O Hf O O Hf Hf Hf Hf Hf Hf Hf O O O Hf Hf Hf O O O O O O Hf O Sc Sc O O Cs O Cs Cs Sc Cs O O O Sc O O", "tags": "0100100010110011011101001011001101001001100010000001001000010111011011111122122211121122122121122121112221121222221121222221212221111111211112121111111111111111", "positions_angstrom": [[7.891, 5.193, 6.216], [9.357, 1.82, 10.356], [6.822, 0.282, 7.945], [1.609, 0.13, 7.896], [1.808, 1.687, 10.174], [0.536, 1.276, 5.774], [8.693, 3.921, 6.88], [8.406, 7.182, 7.917], [3.59, 0.948, 11.776], [0.491, 7.145, 7.809], [9.145, 4.595, 9.961], [7.878, 1.853, 9.728], [2.058, 3.404, 5.266], [9.74, 7.282, 8.855], [9.963, 5.981, 9.877], [7.158, 9.014, 9.7], [4.563, 2.6, 8.154], [5.546, 5.008, 15.04], [3.518, 5.053, 11.341], [7.686, 4.709, 10.644], [5.439, 8.671, 7.649], [9.156, 10.449, 12.961], [3.94, 5.146, 5.127], [1.858, 6.798, 5.536], [3.225, 5.236, 9.752], [4.308, 0.776, 5.825], [6.434, 5.681, 10.472], [9.506, 0.94, 11.669], [6.03, 9.64, 8.799], [7.02, 7.79, 5.743], [5.349, 6.38, 14.173], [4.736, 9.166, 12.387], [7.302, 1.797, 8.211], [9.465, 8.335, 10.073], [4.41, 7.724, 5.381], [0.564, 7.515, 6.213], [7.997, 8.414, 10.888], [9.622, 7.086, 5.585], [4.414, 2.258, 5.077], [3.157, 2.211, 10.888], [6.15, 0.936, 12.144], [1.221, 1.483, 8.698], [6.127, 2.892, 8.252], [3.434, 6.524, 5.863], [4.257, 7.561, 10.082], [3.928, 3.719, 7.2], [5.436, 10.142, 5.468], [4.317, 1.161, 7.417], [8.194, 6.815, 6.336], [3.628, 3.622, 5.611], [8.135, 2.38, 6.927], [3.068, 6.233, 12.328], [0.884, 2.815, 6.195], [3.536, 6.479, 7.473], [10.165, 1.264, 9.055], [1.424, 10.497, 6.274], [8.848, 4.271, 8.44], [2.868, 0.084, 5.538], [5.616, 8.594, 6.032], [9.877, 3.351, 10.686], [0.703, 9.109, 5.955], [7.04, 7.064, 11.243], [3.005, 3.559, 11.782], [5.022, 10.309, 9.906], [10.112, 3.799, 6.106], [4.116, 2.591, 9.676], [4.166, 6.388, 8.999], [1.507, 2.741, 7.711], [5.221, 5.207, 11.479], [8.186, 9.218, 12.256], [4.974, 0.037, 11.557], [5.766, 5.809, 8.998], [10.274, 8.653, 19.937], [5.007, 9.163, 18.307], [10.242, 0.651, 22.394], [8.494, 10.035, 22.107], [10.261, 0.916, 20.184], [6.742, 9.713, 23.919], [8.493, 7.312, 21.915], [8.49, 2.062, 21.907], [10.33, 4.83, 18.529], [4.56, 1.36, 14.897], [1.604, 3.721, 18.236], [4.991, 8.566, 23.496], [10.287, 6.139, 20.222], [8.409, 0.962, 18.32], [1.491, 8.568, 23.5], [1.49, 4.789, 22.109], [6.106, 3.688, 14.25], [4.991, 10.036, 22.104], [8.491, 3.313, 23.493], [4.93, 3.784, 18.217], [8.492, 4.787, 22.107], [1.507, 6.196, 18.193], [8.543, 7.527, 19.746], [3.242, 2.02, 23.863], [3.246, 7.272, 23.872], [9.282, 3.413, 17.511], [6.741, 5.9, 22.398], [3.319, 0.931, 20.285], [10.316, 10.179, 18.393], [1.602, 8.968, 18.144], [4.989, 4.788, 22.108], [6.738, 7.272, 23.867], [6.74, 2.021, 23.861], [3.187, 6.157, 20.264], [6.69, 6.182, 20.173], [4.988, 7.313, 21.912], [3.222, 8.696, 20.102], [4.989, 2.062, 21.907], [10.238, 2.019, 23.866], [1.491, 10.037, 22.106], [3.241, 0.651, 22.392], [1.488, 7.315, 21.917], [8.489, 8.907, 18.185], [8.547, 2.282, 19.798], [8.493, 8.565, 23.498], [3.23, 4.943, 18.662], [3.24, 9.714, 23.92], [1.488, 2.064, 21.91], [4.99, 3.313, 23.493], [10.243, 9.712, 23.923], [10.239, 7.27, 23.875], [1.473, 7.563, 19.753], [10.241, 5.903, 22.401], [1.522, 2.322, 19.785], [1.49, 3.315, 23.495], [6.743, 0.65, 22.392], [3.24, 5.903, 22.4], [4.983, 2.497, 16.38], [10.108, 0.285, 16.525], [3.289, 3.462, 20.092], [6.947, 3.479, 19.546], [6.612, 5.149, 18.32], [5.025, 7.664, 19.82], [5.032, 2.356, 19.773], [6.74, 4.461, 23.921], [6.805, 8.671, 20.109], [6.656, 0.988, 20.232], [10.224, 3.469, 20.013], [6.583, 5.274, 16.311], [10.24, 4.46, 23.923], [3.228, 10.17, 18.695], [3.239, 4.461, 23.923], [6.382, 1.718, 13.937], [8.798, 1.737, 16.437], [10.462, 9.754, 13.492], [8.307, 0.833, 14.068], [1.637, 1.506, 14.417], [1.602, 0.96, 18.34], [1.725, 8.922, 11.146], [2.593, 7.388, 15.457], [6.844, 10.058, 18.711], [8.164, 7.932, 15.3], [6.835, 1.927, 16.192], [4.61, 1.266, 18.058], [8.547, 6.019, 18.293], [4.858, 7.229, 12.345], [4.871, 6.323, 18.295], [4.179, 4.379, 15.777]]}, "structure_after_r2SCAN": {"cell_angstrom": [10.5, 10.5, 29.0], "elements": "O Si O O O O Si O O O Si O O Si O O Si Si Si O O Si O O O Si Si O Si O O O Si O O Si Si O O Si O Si O Si O O O O Si Si O O Si O O Si O O Si O O O O O O O Si O O O Si O O O Hf O O O O O Hf O O Hf O O Hf O O O Hf O O O Hf O O O Hf O Hf O O O O O O O O O O O Hf O O Hf Hf Hf O O Hf O O Hf Hf Hf Hf Hf Hf Hf O O O Hf Hf Hf O O O O O O Hf O Sc Sc O O Cs O Cs Cs Sc Cs O O O Sc O O", "tags": "0100100010110011011101001011001101001001100010000001001000010111011011111122122211121122122121122121112221121222221121222221212221111111211112121111111111111111", "positions_angstrom": [[7.891, 5.193, 6.216], [9.374, 1.809, 10.312], [6.822, 0.282, 7.945], [1.609, 0.13, 7.896], [1.81, 1.675, 10.175], [0.536, 1.276, 5.774], [8.693, 3.921, 6.88], [8.406, 7.182, 7.917], [3.659, 1.01, 11.756], [0.491, 7.145, 7.809], [9.149, 4.584, 9.96], [7.886, 1.864, 9.719], [2.058, 3.404, 5.266], [9.74, 7.282, 8.855], [9.947, 5.984, 9.884], [7.159, 9.053, 9.722], [4.563, 2.6, 8.154], [5.751, 5.094, 14.775], [3.525, 5.075, 11.321], [7.691, 4.674, 10.644], [5.439, 8.671, 7.649], [9.295, 10.389, 12.861], [3.94, 5.146, 5.127], [1.858, 6.798, 5.536], [3.22, 5.265, 9.734], [4.308, 0.776, 5.825], [6.447, 5.649, 10.435], [9.612, 0.851, 11.548], [6.03, 9.64, 8.799], [7.02, 7.79, 5.743], [5.525, 6.489, 13.969], [4.75, 9.225, 12.334], [7.302, 1.797, 8.211], [9.477, 8.357, 10.042], [4.41, 7.724, 5.381], [0.564, 7.515, 6.213], [8.018, 8.408, 10.866], [9.622, 7.086, 5.585], [4.414, 2.258, 5.077], [3.153, 2.242, 10.874], [6.274, 0.922, 11.96], [1.221, 1.483, 8.698], [6.127, 2.892, 8.252], [3.434, 6.524, 5.863], [4.341, 7.554, 10.039], [3.928, 3.719, 7.2], [5.436, 10.142, 5.468], [4.317, 1.161, 7.417], [8.194, 6.815, 6.336], [3.628, 3.622, 5.611], [8.135, 2.38, 6.927], [3.105, 6.276, 12.286], [0.884, 2.815, 6.195], [3.536, 6.479, 7.473], [10.156, 1.293, 8.986], [1.424, 10.497, 6.274], [8.848, 4.271, 8.44], [2.868, 0.084, 5.538], [5.616, 8.594, 6.032], [9.885, 3.337, 10.678], [0.703, 9.109, 5.955], [7.07, 7.047, 11.166], [2.974, 3.594, 11.758], [4.98, 10.312, 9.854], [10.112, 3.799, 6.106], [4.102, 2.63, 9.664], [4.198, 6.368, 8.973], [1.507, 2.741, 7.711], [5.22, 5.198, 11.42], [8.237, 9.189, 12.239], [5.015, 0.08, 11.497], [5.781, 5.764, 8.955], [10.638, 8.749, 19.534], [5.361, 9.23, 17.905], [10.614, 0.76, 21.977], [8.867, 10.144, 21.69], [10.626, 1.023, 19.742], [7.115, 9.822, 23.502], [8.865, 7.42, 21.498], [8.862, 2.17, 21.491], [10.69, 4.916, 18.21], [4.832, 1.416, 14.618], [1.928, 3.796, 17.812], [5.364, 8.674, 23.08], [10.653, 6.244, 19.819], [8.724, 0.987, 17.934], [1.863, 8.676, 23.083], [1.863, 4.898, 21.693], [6.218, 3.781, 13.917], [5.363, 10.145, 21.688], [8.863, 3.421, 23.077], [5.327, 3.854, 17.87], [8.864, 4.895, 21.691], [1.851, 6.274, 17.796], [8.902, 7.619, 19.335], [3.615, 2.129, 23.447], [3.618, 7.38, 23.455], [9.487, 3.411, 17.387], [7.114, 6.009, 21.982], [3.674, 1.026, 19.881], [10.673, 10.26, 18.007], [1.96, 9.047, 17.731], [5.362, 4.897, 21.692], [7.11, 7.381, 23.45], [7.113, 2.129, 23.445], [3.56, 6.255, 19.826], [7.072, 6.276, 19.764], [5.36, 7.422, 21.495], [3.58, 8.791, 19.704], [5.362, 2.171, 21.491], [10.61, 2.128, 23.45], [1.863, 10.146, 21.69], [3.613, 0.76, 21.976], [1.86, 7.424, 21.501], [8.848, 8.965, 17.775], [8.934, 2.4, 19.345], [8.865, 8.674, 23.081], [3.595, 5.021, 18.223], [3.612, 9.822, 23.503], [1.86, 2.173, 21.493], [5.362, 3.421, 23.077], [10.615, 9.82, 23.506], [10.611, 7.378, 23.459], [1.842, 7.657, 19.345], [10.613, 6.011, 21.985], [1.894, 2.409, 19.373], [1.862, 3.424, 23.079], [7.116, 0.758, 21.975], [3.612, 6.012, 21.984], [5.246, 2.606, 16.075], [10.451, 0.415, 16.158], [3.636, 3.56, 19.656], [7.29, 3.569, 19.256], [6.998, 5.191, 17.973], [5.38, 7.736, 19.405], [5.407, 2.437, 19.404], [7.113, 4.57, 23.505], [7.165, 8.748, 19.714], [7.004, 1.064, 19.821], [10.627, 3.58, 19.703], [6.903, 5.285, 15.947], [10.613, 4.569, 23.507], [3.591, 10.249, 18.307], [3.612, 4.57, 23.507], [6.607, 1.805, 13.691], [9.058, 1.78, 16.11], [10.597, 9.649, 13.328], [8.508, 0.852, 13.932], [1.908, 1.375, 14.326], [1.981, 1.04, 17.922], [1.808, 8.948, 10.969], [2.698, 7.489, 15.142], [7.186, 10.125, 18.323], [8.44, 7.771, 15.068], [7.103, 2.106, 15.859], [4.96, 1.336, 17.691], [8.922, 6.091, 17.883], [4.907, 7.294, 12.215], [5.264, 6.383, 17.897], [4.391, 4.514, 15.567]]}, "run_times": ["melt and quench of 2 cells with the learned potential PET-MAD, 64 runs (160 atoms): 2,066 to 4,854 s each on 4 vCPUs (AMD EPYC, Intel Xeon).", "r²SCAN relaxation, 127 runs (160 atoms): 124 to 1,353 s each on 16 vCPUs (AMD EPYC, Intel Xeon).", "HSE06 single point, 4 runs (160 atoms): 469 to 1,361 s each on 16 vCPUs (AMD EPYC, Intel Xeon)."]}